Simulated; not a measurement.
{"formula": "AlTa4Te6Se2", "space_group": "Imm2", "property": "refractive index and optical absorption", "method": {"name": "r²SCAN+rVV10 by independent particles, moved to HSE06's gap, without excitons, local fields, phonons or spin–orbit coupling", "program": "dft", "known_error": "We have no test on magnets, and in our tests on 54 other crystals with direct gaps over 1.2 eV, it missed the refractive index measured below the gap by 3% on average."}, "notes": ["Spin–orbit coupling, which is left out, may change the gap and this spectrum.", "The onsets share the error of HSE06's gap. We have no test on such magnets, and in our tests on 44 magnetic insulators of 3d metals HSE06 missed the measured gap by 0.7 eV on average.", "Coordinates of k are in the reciprocal axes of the conventional cell.", "The remaining notes are on the crystal's structure and ground state.", "r²SCAN+rVV10 can choose the wrong magnetic order, or give one to a crystal that really has none."], "caution": "Some of these results are doubtful; see the notes after them.", "values": {"refractive_index_at_long_wavelengths": 3.67, "electronic_permittivity": 13.5, "refractive_index_at_589_nm": 3.21, "refractive_index_at_589_nm_by_polarisation": {"along a": 3.36, "along b": 2.76, "along c": 3.47}, "birefringence_at_long_wavelengths": 0.125, "birefringence_at_589_nm": 0.712, "abbe_number": null, "onset_of_direct_absorption_at_1_per_μm_eV": 1.05, "onset_above_band_gap_eV": 0.44, "onset_of_direct_absorption_at_10_per_μm_eV": 1.19, "direct_absorption_at_589_nm_per_μm": 22, "efficiency_of_an_ideal_solar_cell_0.5_μm_thick_by_direct_absorption_percent": 16.4}, "structure": {"cell": {"a": 7.728, "b": 7.919, "c": 10.961}, "sites": [["Al", "2a", 0, 0, 0], ["Ta", "4c", 0.186, 0, 0.4148], ["Ta", "4d", 0, 0.21, 0.6059], ["Te", "4c", 0.2662, 0, 0.1455], ["Te", "4c", 0.2686, 0, 0.6578], ["Te", "4d", 0, 0.2786, 0.8753], ["Se", "4d", 0, 0.2623, 0.3803]], "relaxed_in": "r²SCAN+rVV10", "starting_structure": "a guess, made by putting other elements into another crystal's structure, and relaxing or resizing it with learned potentials"}, "ground_state": {"method": "r²SCAN+rVV10", "program": "dft", "energy_above_hull_meV_per_atom": 0, "magnetic_order": "ferromagnetic", "kind_of_order_is_decided_in_this_method": false}, "notes_on_the_results": {"notes": ["Every transition is moved up by 0.42 eV, which makes the least direct gap 0.64 eV, as in HSE06. The band gap in HSE06 is 0.61 eV, and without phonons nothing is absorbed between the two.", "The transition across r²SCAN+rVV10's least direct gap, at the zone-boundary point k = (0, 0, 1), is weak: its Kane energy 2|p|²/m is 0.04 eV, as a mean over polarisations (0.00 along a, 0.13 along b and 0.00 along c). The first transition at that point whose mean Kane energy is 1 eV or more lies 1.15 eV higher.", "Direct absorption that is under 1 per μm, but can still matter in a thick piece, begins at the least direct gap of 0.64 eV.", "Some polarisation reaches 1 per μm at 0.65 eV, and at 1.07 eV all of them do, a spread of 0.41 eV. By axis, it is first reached at 1.07 eV along a, 0.65 eV along b and 1.04 eV along c. In between, the strongest absorption falls back to 1.2 per μm, at 1.02 eV.", "Up to 8 eV, the mean ε₂, smoothed by 0.1 eV, has peaks of 9.5 at 1.8 eV, 13 at 4.1 eV, 13 at 4.6 eV and 14 at 5.6 eV.", "Light of 589 nm lies above the direct gap, so the index there is the real part of a complex one, which we haven't tested and which can change fast with the wavelength. The mean index doesn't rise from 656 nm to 486, where it is 3.30 and 3.28, so it has no Abbe number.", "Sunlight (AM1.5G) offers 61.8 mA/cm² above the band gap of 0.61 eV, of which a film 500 nm thick on a mirror, with no reflection at its front, absorbs 52.9. With only the radiative loss of a perfect absorber with that gap, a film's efficiency would be 16.4%. That is as uncertain as the absorption near the edge.", "The shift exceeds the gap that it corrects, so the strength of the absorption near the edge is uncertain. Where that absorption is strong, the index is uncertain too, even at long wavelengths. In a magnet one shift for all transitions is crude, and those within an ion's own shell, which colour many such crystals, are missing. If p, d or f levels of Te form a band edge, spin–orbit coupling mixes them, which can brighten a weak or forbidden transition, though not one that parity forbids, and can shrink the spread between polarisations.", "HSE06 can hold up moments and open a false gap in a compound of a 4d or 5d metal that is really a metal, as many ruthenates and molybdates are.", "The remaining notes are on the crystal's structure and ground state.", "The magnetic order is undecided, since the lowest states are too close to rank with confidence.", "The gap depends on the order: in r²SCAN+rVV10 and on the same k-points, another state, with opposed spins and no net moment, has a gap that is 0.09 eV wider.", "In r²SCAN+rVV10, a gap as narrow as this crystal's is often half the real one, or less."]}, "run_times": {"this_property": ["HSE06 single point with band energies, 2 runs (13 atoms, 3×3×3 k-mesh, spin-polarised): 78 s (bands at 6 k-points) and 98 s (bands at 4 k-points) on 16 vCPUs (AMD EPYC).", "PBEsol+U single point, 2 runs (13 atoms, 2×2×2 k-mesh, spin-polarised): 20 to 94 s each on 4 vCPUs (AMD EPYC).", "HSE06 single point (13 atoms, 3×3×3 k-mesh, spin-polarised): 59 s on 16 vCPUs (AMD EPYC).", "r²SCAN+rVV10 single point with independent-particle optics (13 atoms, 128 k-points, 173 bands, k·p interpolation between the k-points, spin-polarised): 93 s on 16 vCPUs (AMD EPYC).", "r²SCAN+rVV10 single point with independent-particle optics (13 atoms, 128 k-points, 1 k-point for the optics, 37 empty bands, spin-polarised): 63 s on 16 vCPUs (AMD EPYC).", "Together these used 1.9 vCPU-hours."]}}